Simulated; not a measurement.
{"formula": "CaF2", "space_group": "Fm-3m", "property": "a dopant's or impurity's charge states, levels and formation energy", "of": {"defect": "Li on Ca's site"}, "series": ["Guests on Ca's site in CaF2 (Fm-3m)", "Li on Ca's site in different crystals"], "results": {"r²SCAN": {"method": {"name": "r²SCAN supercell at one k-point, searched from several starting structures in PBEsol, with more supplied afterwards, corrected for its size, and set against HSE06's band edges, with the energies of the states that are stable or nearly so from a larger supercell of 117 atoms", "program": "VASP 6.6.1 for the supercells and the alignment of the band edges, and our DFT code for the host's permittivities, gap in HSE06 and competing phases, with our own scripts for the search, the relaxations and the size correction", "known_error": "As it's run here, 23 levels of single acceptors were 0.20 eV from measured ones on average, or 48% of their mean depth, and mostly too deep. It gave no value for 1 more, which may be the harder ones. The tests of the method as it's run here weren't blind: the calculation, and our rules for which values count, were refined after results on those cases had been seen, though nothing was fitted to them. With earlier builds and no larger supercell, a blind test missed our pass mark on 15 acceptors, whose depths were 0.20 eV from measured ones on average (75% of the mean depth), and mostly too large. Formation energies were checked only for 8 interstitial 3d metals in Si, and were 0.43 eV (16%) from measured ones on average, and mostly too low.", "formation_energies": "They are VASP's, all shifted by under 0.01 eV, which is our DFT code's difference from it on single points at a charge of −1, each with its own elements. That is because VASP's PAW files here are lighter."}, "values": {"host_band_gap_in_HSE06_eV": 9.44, "stable_charges": [0, -1], "further_charges_may_be_stable": true, "transition_levels": [{"charges": "0/-1", "above_valence_band_eV": 1.48, "below_conduction_band_eV": 7.97}], "formation_energy_with_fermi_level_at_valence_band_top_eV": {"0": 2.48, "-1": 3.96}, "formation_energy_with_fermi_level_in_mid_gap_eV": -0.76, "growth_for_these_energies": {"favours_the_defect": "most", "chemical_potentials_from_elements_at_0_K_eV": {"Li": -5.26, "Ca": -10.54}, "in_equilibrium_with": ["F₂ gas at 1000 K and 1 bar", "solid LiF from the Materials Project"]}, "unpaired_electrons": {"0": 1, "-1": 0}, "capture_of_a_carrier": {"charge_before": 0, "captures": "electron", "zero_phonon_line_eV": 7.97, "relaxation_energy_eV": 3.07, "mean_phonon_energy_meV": 49, "huang_rhys_factor": 63.2, "classical_barrier_to_nonradiative_capture_eV": 1.95, "emission_peak_if_radiative_eV": 4.89, "emission_width_at_300_K_eV": 1.06}}, "bader_charges": {"method": "Bader's partition of r²SCAN's density in our DFT code, on VASP's structures and spins, in units of e. They are usually much smaller than formal charges.", "by_the_cell's_charge": {"+2": {"guest": 0.93, "atom_that_it_replaces": 1.69, "nearest_neighbours": [{"element": "F", "count": 6, "mean_charge": -0.65, "in_the_perfect_crystal": -0.85}]}, "+1": {"guest": 0.93, "atom_that_it_replaces": 1.69, "nearest_neighbours": [{"element": "F", "count": 6, "mean_charge": -0.71, "in_the_perfect_crystal": -0.85}]}, "0": {"guest": 0.94, "atom_that_it_replaces": 1.69, "nearest_neighbours": [{"element": "F", "count": 5, "mean_charge": -0.77, "in_the_perfect_crystal": -0.85}]}, "−1": {"guest": 0.93, "atom_that_it_replaces": 1.69, "nearest_neighbours": [{"element": "F", "count": 4, "mean_charge": -0.86, "in_the_perfect_crystal": -0.85}]}}}, "second_code": {"method": "Our DFT code repeated the stable states in r²SCAN as single points on VASP's structures and spins, with its own PAW files and its own energies of the elements. It then searched each for a lower electronic state, with the spin free and the atoms held. The structures, the band edges, any change in a larger supercell and any hydrogen-like estimate are taken from the first calculation, so those aren't checked.", "levels_above_valence_band": {"(0/−1)": {"VASP_eV": 1.48, "dft_eV": 1.49, "difference_as_percent_of_the_gap": 0.1}}, "formation_energy_from_the_elements_in_mid_gap": {"VASP_eV": 4.52, "dft_eV": 4.52, "difference_as_percent": 0.0}, "search_by_charge": {"+2": "It found no state more than 0.05 eV lower.", "+1": "It found no state more than 0.05 eV lower.", "0": "It found no state more than 0.05 eV lower.", "−1": "It found no state more than 0.05 eV lower."}}, "g0w0": {"method": "Our DFT code ran G₀W₀ from r²SCAN, without spin–orbit coupling, on the host's own cell, with a k-mesh of 4×4×4, and on the defect's closed shells, with the supercell's 60 sites and one k-point. A closed shell's quasiparticle gives the level with the atoms held, and our own code corrects that for the cell's size, taking its charge as a point. VASP's energy of the relaxation that follows is added where an electron leaves, and subtracted where one arrives. A level that takes several electrons at once is the mean of its steps. These levels weren't converged in the cell's size or checked against measurements, and a d or f level can depend strongly on the functional from which G₀W₀ starts.", "host's_gap_eV": 11.57, "levels": {"(0/−1)": {"r²SCAN's_level_as_percent_of_HSE06's_gap": 16, "G₀W₀'s_level_above_its_valence_band_eV": 1.4, "as_percent_of_its_gap": 12, "steps": [{"from_charge": -1, "to_charge": 0, "G₀W₀'s_level_with_the_atoms_held_eV": 0.85, "r²SCAN's_relaxation_energy_eV": 0.56, "change_in_a_larger_supercell_eV": -0.02}]}}}}, "HSE06": {"method": {"name": "HSE06 supercell at one k-point, with the atoms relaxed from where r²SCAN left them after a search in PBEsol, and also from where the other hybrid did, and from its own state with a further hole, and from the structures that were supplied afterwards, and corrected for its size, with r²SCAN's changes of energy in a larger supercell of 117 atoms", "program": "Our DFT code, after the semilocal runs in VASP 6.6.1, with our own scripts for the search, the relaxations and the size correction", "known_error": "As it's run here, 22 levels of single acceptors were 0.12 eV from measured ones on average, or 29% of their mean depth. It gave no value for 2 more, which may be the harder ones. The tests of the method as it's run here weren't blind: the calculation, and our rules for which values count, were refined after results on those cases had been seen, though nothing was fitted to them."}, "values": {"host_band_gap_eV": 9.44, "stable_charges": null, "transition_levels": [{"charges": "+1/0", "above_valence_band_eV": null, "below_conduction_band_eV": null}, {"charges": "0/-1", "above_valence_band_eV": 1.4, "below_conduction_band_eV": 8.05}]}}, "DD-RSH-CAM": {"method": {"name": "DD-RSH-CAM supercell at one k-point, with the atoms relaxed from where r²SCAN left them after a search in PBEsol, and also from where the other hybrid did, and from its own state with a further hole, and from the structures that were supplied afterwards, and corrected for its size, with r²SCAN's changes of energy in a larger supercell of 117 atoms", "program": "Our DFT code, after the semilocal runs in VASP 6.6.1, with our own scripts for the search, the relaxations and the size correction", "known_error": "As it's run here, 20 levels of single acceptors were 0.53 eV from measured ones on average, or 122% of their mean depth, and mostly too deep. We count that as a miss. It gave no value for 4 more, which may be the harder ones. The tests of the method as it's run here weren't blind: the calculation, and our rules for which values count, were refined after results on those cases had been seen, though nothing was fitted to them."}, "values": {"host_band_gap_eV": 13.34, "stable_charges": null, "transition_levels": [{"charges": "+1/0", "above_valence_band_eV": null, "below_conduction_band_eV": null}, {"charges": "0/-1", "above_valence_band_eV": 4.12, "below_conduction_band_eV": 9.22}], "capture_of_a_carrier": {"charge_before": 0, "captures": "electron", "zero_phonon_line_eV": 9.22, "relaxation_energy_eV": 3.96, "mean_phonon_energy_meV": null, "huang_rhys_factor": null, "classical_barrier_to_nonradiative_capture_eV": null, "emission_peak_if_radiative_eV": 5.26, "emission_width_at_300_K_eV": null}}}}, "formation_energy_from_the_elements_in_mid_gap": {"about": "The guest comes from its element at 0 K, and any atom that it replaces returns to its own, so no compound limits their chemical potentials. The Fermi level is in the middle of HSE06's gap, and each method has its own lowest charge there. The elements have r²SCAN's structures and magnetic orders in each method, but for weak moments and moves worth under 0.05 eV, and any change that r²SCAN found in a larger supercell is added in each, unless the notes on HSE06 say otherwise. Unless it's noted otherwise, the r²SCAN and rev-vdW-DF2 values are VASP's, shifted by our DFT code's difference from it on single points in r²SCAN. The HSE06 value comes from the same code and supercells as its levels, with no dispersion forces. The rev-vdW-DF2 value comes from single points in VASP on r²SCAN's structures and spins, at each charge within 0.5 eV of the lowest in r²SCAN. HSE06's and rev-vdW-DF2's formation energies haven't been checked against measurements.", "r²SCAN": {"program": "VASP, shifted towards our DFT code", "charge": -1, "energy_eV": 4.52}, "HSE06": {"program": "our DFT code", "charge": -1, "energy_eV": 4.3, "by_charge_with_fermi_level_at_valence_band_top_eV": {"0": 7.62, "−1": 9.02}}, "rev-vdW-DF2": {"program": "VASP, shifted towards our DFT code", "charge": -1, "energy_eV": 4.22}, "agreement": {"on_the_sign": "they agree", "spread_eV": 0.3, "spread_as_percent_of_the_mean_size": 7}}, "explaining_quantities": {"about": "These are for the first supercell, and the charges that came out stable, except those whose energy is only an estimate. Each functional relaxes from the last one's structure, and stops once it's predicted to gain under 8 meV more (16 in r²SCAN, after its first step), so distances may be a few hundredths of an Å off its own minimum, or still the last one's. One k-point can split bonds that should be equal, by as much as 6% for a soft centre in a narrow gap, and so a splitting of that size doesn't show a real distortion. A guest's move off its site may be false too. Orbitals are Kohn–Sham ones at the supercell's one k-point, which misses the band edges, and count from that functional's own valence-band top with no correction for the cell's charge, so they aren't transition levels. The nearest atoms needn't all be bonded.", "host_band_edges_on_r²SCAN's_structure_with_the_mean_potentials_aligned": {"r²SCAN": {"valence_band_top_eV": 0.0, "conduction_band_bottom_eV": 8.04}, "HSE06": {"valence_band_top_eV": -1.04, "conduction_band_bottom_eV": 8.41}}, "host_static_permittivity_in_r²SCAN_principal_values": [7.2, 7.2, 7.2], "r²SCAN": {"moments_and_shares": "within VASP's atomic spheres", "nearest_atoms_of_the_replaced_atom_Å": {"F": [2.35, 2.35, 2.35, 2.35, 2.35, 2.35, 2.35, 2.35]}, "by_charge": {"+2": {"is_settled": false, "no_atom_moved_in_this_functional": true, "nearest_atoms_Å": {"F": [1.94, 2.03, 2.09, 2.11, 2.16, 2.24, 2.71, 2.88]}, "guest_off_its_site_Å": 0.57, "largest_move_of_a_host_atom_Å": 0.79, "the_cell's_moment_μB": 1, "moment_on_the_guest_μB": 0.0, "highest_filled_orbital": {"eV": -0.04, "percent_on_the_guest": 0}, "lowest_empty_orbital": {"eV": 0.7, "percent_on_the_guest": 0}}, "+1": {"is_settled": false, "nearest_atoms_Å": {"F": [2.03, 2.03, 2.06, 2.1, 2.24, 2.43, 2.69, 2.8]}, "guest_off_its_site_Å": 0.64, "largest_move_of_a_host_atom_Å": 0.77, "the_cell's_moment_μB": 2, "moment_on_the_guest_μB": 0.0, "highest_filled_orbital": {"eV": 0.05, "percent_on_the_guest": 0}, "lowest_empty_orbital": {"eV": 1.02, "percent_on_the_guest": 0}}, "0": {"nearest_atoms_Å": {"F": [2.0, 2.04, 2.12, 2.26, 2.26, 2.62, 2.69, 2.8]}, "guest_off_its_site_Å": 0.47, "largest_move_of_a_host_atom_Å": 0.83, "the_cell's_moment_μB": 1, "moment_on_the_guest_μB": 0.0, "highest_filled_orbital": {"eV": 0.2, "percent_on_the_guest": 0}, "lowest_empty_orbital": {"eV": 1.27, "percent_on_the_guest": 0}}, "-1": {"nearest_atoms_Å": {"F": [2.04, 2.04, 2.06, 2.06, 2.85, 2.85, 2.87, 2.87]}, "guest_off_its_site_Å": 0.6, "largest_move_of_a_host_atom_Å": 0.13, "the_cell's_moment_μB": 0, "highest_filled_orbital": {"eV": 0.38, "percent_on_the_guest": 0}, "lowest_empty_orbital": {"eV": 8.67, "percent_on_the_guest": 2}}}}, "HSE06": {"moments_and_shares": "Hirshfeld's and Voronoi's, in our DFT code", "nearest_atoms_of_the_replaced_atom_Å": {"F": [2.35, 2.35, 2.35, 2.35, 2.35, 2.35, 2.35, 2.35]}, "by_charge": {"+2": {"is_settled": false, "nearest_atoms_Å": {"F": [1.94, 2.03, 2.08, 2.12, 2.15, 2.22, 2.72, 2.9]}, "guest_off_its_site_Å": 0.6, "largest_move_of_a_host_atom_Å": 0.84, "the_cell's_moment_μB": 1, "moment_on_the_guest_μB": 0.0, "highest_filled_orbital": {"eV": -0.04, "percent_on_the_guest": 1}, "lowest_empty_orbital": {"eV": 2.94, "percent_on_the_guest": 0}}, "+1": {"is_settled": false, "nearest_atoms_Å": {"F": [2.02, 2.02, 2.04, 2.09, 2.25, 2.49, 2.68, 2.83]}, "guest_off_its_site_Å": 0.69, "largest_move_of_a_host_atom_Å": 0.82, "the_cell's_moment_μB": 2, "moment_on_the_guest_μB": 0.0, "highest_filled_orbital": {"eV": 0.05, "percent_on_the_guest": 1}, "lowest_empty_orbital": {"eV": 3.27, "percent_on_the_guest": 0}}, "0": {"is_settled": false, "nearest_atoms_Å": {"F": [1.99, 2.03, 2.13, 2.24, 2.25, 2.67, 2.72, 2.77]}, "guest_off_its_site_Å": 0.5, "largest_move_of_a_host_atom_Å": 0.86, "the_cell's_moment_μB": 1, "moment_on_the_guest_μB": 0.0, "highest_filled_orbital": {"eV": 0.16, "percent_on_the_guest": 0}, "lowest_empty_orbital": {"eV": 3.67, "percent_on_the_guest": 0}}, "-1": {"is_settled": false, "nearest_atoms_Å": {"F": [2.04, 2.04, 2.06, 2.06, 2.86, 2.87, 2.88, 2.88]}, "guest_off_its_site_Å": 0.59, "largest_move_of_a_host_atom_Å": 0.14, "the_cell's_moment_μB": 0, "highest_filled_orbital": {"eV": 0.24, "percent_on_the_guest": 0}, "lowest_empty_orbital": {"eV": 10.06, "percent_on_the_guest": 2}}}}, "DD-RSH-CAM": {"moments_and_shares": "Hirshfeld's and Voronoi's, in our DFT code", "nearest_atoms_of_the_replaced_atom_Å": {"F": [2.35, 2.35, 2.35, 2.35, 2.35, 2.35, 2.35, 2.35]}, "by_charge": {"+2": {"is_settled": false, "nearest_atoms_Å": {"F": [1.89, 1.89, 2.07, 2.11, 2.2, 2.21, 3.02, 3.02]}, "guest_off_its_site_Å": 0.85, "largest_move_of_a_host_atom_Å": 0.98, "the_cell's_moment_μB": 1, "moment_on_the_guest_μB": 0.0, "highest_filled_orbital": {"eV": 0.05, "percent_on_the_guest": 0}, "lowest_empty_orbital": {"eV": 8.29, "percent_on_the_guest": 0}}, "+1": {"is_settled": false, "nearest_atoms_Å": {"F": [1.94, 1.94, 2.04, 2.06, 2.25, 2.31, 3.06, 3.1]}, "guest_off_its_site_Å": 0.85, "largest_move_of_a_host_atom_Å": 0.98, "the_cell's_moment_μB": 2, "moment_on_the_guest_μB": 0.0, "highest_filled_orbital": {"eV": 0.09, "percent_on_the_guest": 0}, "lowest_empty_orbital": {"eV": 8.7, "percent_on_the_guest": 0}}, "0": {"is_settled": false, "nearest_atoms_Å": {"F": [1.87, 1.91, 2.02, 2.16, 2.27, 2.92, 3.05, 3.12]}, "guest_off_its_site_Å": 0.78, "largest_move_of_a_host_atom_Å": 1.09, "the_cell's_moment_μB": 1, "moment_on_the_guest_μB": 0.0, "highest_filled_orbital": {"eV": 0.16, "percent_on_the_guest": 0}, "lowest_empty_orbital": {"eV": 8.87, "percent_on_the_guest": 1}}, "-1": {"is_settled": false, "nearest_atoms_Å": {"F": [2.04, 2.04, 2.06, 2.06, 2.95, 2.95, 2.97, 2.97]}, "guest_off_its_site_Å": 0.65, "largest_move_of_a_host_atom_Å": 0.19, "the_cell's_moment_μB": 0, "highest_filled_orbital": {"eV": 0.21, "percent_on_the_guest": 0}, "lowest_empty_orbital": {"eV": 13.98, "percent_on_the_guest": 3}}}}}, "structure": {"host": {"relaxed_in": "r²SCAN", "relaxed_by": "our DFT code", "cell": {"a": 5.438}, "sites": [["Ca", "4a", 0, 0, 0], ["F", "8c", 0.25, 0.25, 0.25]], "starting_structure": "a measured one from the Crystallography Open Database"}, "defect_in_r²SCAN": {"supercell_vectors_Å": [[-2.719, 5.438, 8.157], [8.157, 5.438, 2.719], [-8.157, 5.438, -2.719]], "the_16_nearest_atoms_from_the_guest_by_charge_Å": {"+2, not settled": [["F", -1.25, -0.8, -1.25], ["F", -1.17, -0.8, 1.46], ["F", 1.5, -0.84, -1.19], ["F", -0.93, 1.82, -0.52], ["F", 1.49, -0.62, 1.43], ["F", 1.43, 1.33, 1.1], ["F", -1.2, 1.96, 1.44], ["F", 1.37, 1.84, -1.75], ["Ca", -2.56, -2.14, 0.16], ["Ca", 0.11, -2.18, -2.56], ["Ca", 0.15, -2.11, 2.85], ["Ca", 2.91, -2.21, 0.05], ["Ca", -2.62, 0.45, -2.62], ["Ca", -2.61, 0.52, 2.8], ["F", -1.25, -3.55, -1.14], ["Ca", 2.96, 0.38, -2.57]], "+1, not settled": [["F", 1.32, -0.72, -1.36], ["F", -1.36, -0.73, 1.33], ["F", 1.34, -0.76, 1.36], ["F", -1.39, -0.75, -1.38], ["F", 1.24, 1.76, 0.61], ["F", -1.27, 1.89, -0.83], ["F", -1.34, 2.02, 1.17], ["F", 1.34, 2.05, -1.35], ["Ca", 2.68, -2.07, -0.05], ["Ca", -0.01, -2.07, 2.7], ["Ca", -0.05, -2.06, -2.73], ["Ca", -2.73, -2.07, 0.01], ["Ca", 2.7, 0.59, 2.69], ["Ca", 2.71, 0.6, -2.7], ["Ca", -2.76, 0.59, 2.66], ["Ca", -2.75, 0.59, -2.72]], "0": [["F", -1.2, -0.92, 1.31], ["F", -1.21, -0.9, -1.38], ["F", 1.31, 1.59, 0.53], ["F", 1.52, -0.96, 1.36], ["F", 1.51, -0.92, -1.41], ["F", -1.25, 1.84, 1.38], ["F", -1.25, 1.87, -1.48], ["F", 1.54, 1.85, -1.44], ["Ca", -2.57, -2.25, -0.04], ["Ca", 0.14, -2.27, 2.68], ["Ca", 0.13, -2.25, -2.72], ["Ca", 2.84, -2.27, -0.06], ["Ca", -2.55, 0.45, 2.64], ["Ca", -2.54, 0.47, -2.75], ["Ca", 2.91, 0.33, 2.66], ["Ca", 2.88, 0.38, -2.76]], "-1": [["F", -0.77, 1.32, -1.34], ["F", -0.77, 1.33, 1.34], ["F", -0.77, -1.35, -1.34], ["F", -0.78, -1.35, 1.34], ["F", 2.03, 1.41, 1.43], ["F", 2.03, 1.41, -1.43], ["F", 2.03, -1.44, 1.44], ["F", 2.03, -1.44, -1.43], ["Ca", -2.11, 2.69, 0.0], ["Ca", -2.12, -0.01, -2.7], ["Ca", -2.1, -0.01, 2.72], ["Ca", -2.11, -2.72, 0.0], ["Ca", 0.61, 2.67, -2.69], ["Ca", 0.6, 2.67, 2.69], ["Ca", 0.61, -2.69, -2.69], ["Ca", 0.6, -2.7, 2.69]]}}}, "notes": {"on all the methods": ["Charges from +3 to −1 were calculated, in a supercell of 60 atoms whose images lie 10.2 Å apart. There, at one mean-value k-point, away from Γ, VASP relaxed 48 defect structures with PBEsol, and then, with r²SCAN, the best at each charge that the defect held. A relaxation stops, often at its first step in the second functional, once it is predicted to gain under 4 meV more in the first or 8 meV in the second (16 after its first step), and that gain is counted. One that runs out of steps may have up to 50 meV left. The size correction (after Kumagai and Oba) uses a static permittivity of 7.2. Of the structures in PBEsol, 28 began from random distortions, at charges of +1, 0 and −1. Where PBEsol left other forms near the best there, the lowest few were relaxed in r²SCAN too. Last, three in PBEsol began from the best structure of a nearby charge. That stage found no clearly lower state that is counted. Since the first supercell's size can decide between close structures, two more of them, at a charge of −1, were relaxed in r²SCAN in a larger one too. No clearly lower state came of that. After all that, two more structures were supplied, since other runs of ours suggested a lower state or a further stable charge. At +1 there was one that we had relaxed from HSE06's structure in a first pass. At +2 there was one that we had relaxed from a starting structure with opposed moments. Each was relaxed in r²SCAN in the first supercell and, if it was sound there, in the larger one, which decides. That lowered r²SCAN's own state by 1.29 eV at +2 and 0.47 eV at +1. No such find was supplied at other charges, whose changes in the larger supercell stay as they were.", "Only the nearest neighbours are listed, so longer bonds may be left out.", "Every value leaves out spin–orbit coupling, which in r²SCAN hardly changes the host's gap.", "The host was relaxed with its symmetry kept. On a coarser k-mesh that both codes took, VASP's gap with the supercell's PAW files differs from our DFT code's in HSE06 by −0.006 eV (−0.1%), and in DD-RSH-CAM by −0.030 eV (−0.2%).", "DD-RSH-CAM's share of exact exchange comes from the electronic permittivity in r²SCAN, and wasn't made self-consistent. Fitted to the screening in the random-phase approximation on r²SCAN's bands, its inverse range is 1.51 Å⁻¹.", "The search can still miss a lower structure. In 91 settled defects of a random sample, twelve further random starting structures at each charge that they held lowered the least energy at some Fermi level by over 0.1 eV in 11, in r²SCAN's first supercell. The median of those falls was 0.4 eV (17% of the gap), and the largest 1.9 eV. Counting unstable charges too, 27 of 424 states fell by over 0.1 eV. This record's values include no such further random structures.", "To scale any error here, 0.1 eV is 1.1% of this crystal's gap in HSE06. The tests and other runs of ours that the methods' notes cite mostly used earlier builds of the programs."], "on r²SCAN": ["Aligned by the mean electrostatic potential, HSE06's valence-band top lies 1.04 eV below r²SCAN's, and its conduction-band bottom 0.37 eV above r²SCAN's, whose gap is 8.04 eV with the supercell's settings. Unless it is said below, a deep level stays put while those edges move, so its depth changes by that edge's shift.", "With r²SCAN, VASP also relaxed the states that are stable or nearly so in a larger supercell, of 117 atoms whose images lie 12.8 Å apart, and corrected them likewise. That changed their energies by +0.07 eV at +2, 0.00 eV at +1, +0.03 eV at 0 and +0.01 eV at −1. The results include those changes, while the structures and the relaxation that follows a capture are the first cell's. Any other charge takes the change of the nearest one that was repeated. Counting from the valence-band top, the first cell alone gave (+2/+1) at 0.35 eV; (+1/0) at 0.95 eV; (0/−1) at 1.50 eV. Not all of that is settled.", "At a charge of −1, it has 4 F at 2.05 Å, where Ca had 8 F at 2.35 Å (of which 4 F are now 2.86 Å away), and lies 0.6 Å off the site. At a charge of 0, with one unpaired electron and 92% of the atoms' spin on two F, it has 5 F at 2.00 to 2.26 Å, where Ca had 8 F at 2.35 Å (of which 3 F are now 2.62 to 2.80 Å away), and lies 0.5 Å off the site, and one F atom has moved 0.8 Å towards the defect's site. At a charge of +1, with two unpaired electrons and 94% of the atoms' spin on four F, it has 6 F at 2.03 to 2.43 Å, where Ca had 8 F at 2.35 Å (of which 2 F are now 2.69 to 2.80 Å away), and lies 0.6 Å off the site, and one F atom has moved 0.8 Å towards the defect's site. At a charge of +2, with one unpaired electron and 95% of the atoms' spin on six F, it has 6 F at 1.94 to 2.24 Å, where Ca had 8 F at 2.35 Å (of which 2 F are now 2.71 to 2.88 Å away), and lies 0.6 Å off the site, and 2 F atoms have moved 0.7 to 0.8 Å towards the defect's site.", "At a charge of 0 the defect can capture an electron from the conduction-band bottom, which frees 7.97 eV. The atoms then move, by 5.3 amu^½ Å in mass-weighted distance, and give 3.07 eV to phonons, so the emission peaks at 4.89 eV. Of that relaxation, 0.68 eV is the correction for the cell's size, mostly for the ions' polarisation beyond it. The motion and its forces are only those within the cell. By the forces that set off that motion, the phonons' mean energy is 49 meV, and so the Huang–Rhys factor is 63. That makes the band 0.91 eV wide at half its height in the cold, and 1.06 eV at 300 K. The two states' parabolas cross 1.9 eV up, which is the classical barrier to capture without light. Any error in HSE06's gap passes into these energies. Stiff modes rule the phonons' mean energy, so the Huang–Rhys factor is a lower bound. In our tests of an earlier version of this method in GaN, emission peaks were 0.15 to 0.9 eV too low, or 4 to 26% of its gap.", "At a charge of +2 the last hole lies on the host, is repelled by the defect, and is bound by less than the valence-band top moves from r²SCAN to HSE06, so that charge isn't counted. At a charge of +1, but for the move of the valence-band top to HSE06's, holes are bound hardly more deeply than in the perfect crystal, if at all, and may lie on the host. So that charge isn't counted. Whether a charge more positive than 0 is stable isn't known, since that turns on an energy that this method can't give.", "These numbers aren't settled, and are only for information. Counted from the valence-band top, the runs put the level (+2/+1) at 0.29 eV and the level (+1/0) at 0.97 eV.", "F₂ is taken as no richer than at 1000 K and 1 bar, and all else is at 0 K. With the Fermi level less than 5.49 eV below the conduction-band bottom its energy is below zero, so it would form until it had pushed the Fermi level back.", "HSE06 often makes so wide a gap too narrow, by a few tenths of an eV or, in the widest, by over 2 eV, so levels may lie further from one edge or both than is given, and one just inside the true gap may be missed. The edges' error also passes into the formation energies of charged states, and of those with a shallow or localised carrier.", "The chemical potentials rest on energies at 0 K in r²SCAN, by our DFT code, of the elements, the host and any competing phases, each relaxed within its symmetry and searched for lower magnetic states in small cells. Those phases were picked from lists of known and predicted crystals by earlier calculations and learned potentials' estimates, so one may have been missed. Unmeasured cells that seem to be only the host with a little of the guest weren't counted.", "Between the charges +2 and +1 this Li's Bader charge changes by only 0.01 e, so the carriers that make that difference probably lie mostly on the host's atoms.", "Between the charges +1 and 0 this Li's Bader charge changes by only 0.01 e, so the carriers that make that difference probably lie mostly on the host's atoms.", "Between the charges 0 and −1 this Li's Bader charge changes by only 0.01 e, so the carriers that make that difference probably lie mostly on the host's atoms."], "on HSE06": ["Our DFT code then relaxed the perfect cell and ten of the defect's structures in HSE06, on the same lattice. The perfect cell's atoms hardly moved. The valence-band top is the perfect cell's highest level, moved by HSE06's step from its k-point to the true top, and the gap of 9.4 eV is HSE06's by our DFT code.", "The study in r²SCAN has these doubts. At a charge of +2 the last hole lies on the host, is repelled by the defect, and is bound by less than the valence-band top moves from r²SCAN to HSE06, so that charge isn't counted. At a charge of +1, but for the move of the valence-band top to HSE06's, holes are bound hardly more deeply than in the perfect crystal, if at all, and may lie on the host. So that charge isn't counted. Whether a charge more positive than 0 is stable isn't known, since that turns on an energy that this method can't give. But for a further hole, the hybrid started only from what was supplied, and from that study's structures and what those became in the other hybrid, so a level beside a charge of +1 isn't settled here either.", "A charge of +2 isn't counted, since in r²SCAN the last carrier at +2 lies on the host, and is repelled by the defect.", "At each structure's end our DFT code searched for a lower electronic state, with the net spin free. The atoms were held in that search, so it can miss a state that is lower only once they have moved. For the states that count it found none more than 0.03 eV lower.", "At a charge of +2 the defect was also relaxed from the structure and spin that it first had in DD-RSH-CAM, which gave the state that counts, whose gain on relaxing is from there. At a charge of +1 the defect was also relaxed from the structure and spin that it first had in DD-RSH-CAM, which gave no clearly lower state that it holds tightly. At a charge of 0 the defect was also relaxed from the structure and spin that it first had in DD-RSH-CAM, which gave no clearly lower state that it holds tightly. At a charge of +1 the defect was also relaxed from this hybrid's state at a charge of 0, with a further hole put on another F nearby, which gave the state that counts, whose gain on relaxing is from there. It takes the larger supercell's change at 0, whatever is said of its own charge. Last, this hybrid relaxed the defect straight from each supplied structure. At +2 and +1 that gave no clearly lower state that is counted.", "With r²SCAN, VASP also relaxed the states that are stable or nearly so in a larger supercell, of 117 atoms whose images lie 12.8 Å apart, and corrected them likewise. That changed their energies by +0.07 eV at +2, 0.00 eV at +1, +0.03 eV at 0 and +0.01 eV at −1. HSE06 wasn't run in that cell, and its energies at those charges are given the same changes. Any other charge takes the change of the nearest one that was repeated.", "Counting from the valence-band top, the study from r²SCAN's energies, in the same gap, has (+2/+1) at 0.29 eV; (+1/0) at 0.97 eV; (0/−1) at 1.48 eV. Not all of that study's levels are settled.", "At a charge of −1, it has 4 F at 2.05 Å, where Ca had 8 F at 2.35 Å (of which 4 F are now 2.87 Å away), and lies 0.6 Å off the site. At a charge of 0, with one unpaired electron and 96% of the atoms' spin on two F, it has 5 F at 1.99 to 2.25 Å, where Ca had 8 F at 2.35 Å (of which 3 F are now 2.67 to 2.77 Å away), and lies 0.5 Å off the site, and one F atom has moved 0.9 Å towards the defect's site. At a charge of +1, with two unpaired electrons and 96% of the atoms' spin on four F, it has 6 F at 2.02 to 2.49 Å, where Ca had 8 F at 2.35 Å (of which 2 F are now 2.68 to 2.83 Å away), and lies 0.7 Å off the site, and one F atom has moved 0.8 Å towards the defect's site. At a charge of +2, with one unpaired electron and 97% of the atoms' spin on six F, it has 6 F at 1.94 to 2.22 Å, where Ca had 8 F at 2.35 Å (of which 2 F are now 2.72 to 2.90 Å away), and lies 0.6 Å off the site, and 2 F atoms have moved 0.7 to 0.8 Å towards the defect's site.", "The defect's own relaxation in HSE06 gained 0.64 eV at +2, 1.04 eV at +1, 0.04 eV at 0 and 0.01 eV at −1.", "Of that relaxation, 0.72 eV is the correction for the cell's size, mostly for the ions' polarisation beyond it. The motion and its forces are only those within the cell. By the forces that set off that motion, the phonons' mean energy is 57 meV, and so the Huang–Rhys factor is 66. The two states' parabolas cross 1.2 eV up, which is the classical barrier to capture without light. Any error in HSE06's gap passes into these energies. Stiff modes rule the phonons' mean energy, so the Huang–Rhys factor is a lower bound. This hybrid's light, as it's calculated here, wasn't checked against measurement.", "That near the valence-band top, and at so high a charge, (+2/+1) may not lie in the gap at all, given the error of the correction for the cell's size.", "HSE06 often makes so wide a gap too narrow, by a few tenths of an eV or, in the widest, by over 2 eV, so levels may lie further from one edge or both than is given, and one just inside the true gap may be missed.", "The search can miss holes that are trapped on separate anions, and the hybrid was given a further start for them only where its notes say so, on one choice of atoms. So a state with several holes may lie lower than any here, by some tenths of an eV or more, which would move or add levels on the valence band's side.", "A further hole began with its spin parallel to the others. "], "on DD-RSH-CAM": ["Our DFT code then relaxed the perfect cell and ten of the defect's structures in DD-RSH-CAM, on the same lattice. The perfect cell's atoms hardly moved. The valence-band top is the perfect cell's highest level, moved by DD-RSH-CAM's step from its k-point to the true top, and the gap of 13.3 eV is DD-RSH-CAM's by our DFT code. DD-RSH-CAM's share of exact exchange falls from 100% at short range to 46% at long range, which is the inverse of the crystal's electronic permittivity, and is half way between at 0.3 Å.", "The study in r²SCAN has these doubts. At a charge of +2 the last hole lies on the host, is repelled by the defect, and is bound by less than the valence-band top moves from r²SCAN to HSE06, so that charge isn't counted. At a charge of +1, but for the move of the valence-band top to HSE06's, holes are bound hardly more deeply than in the perfect crystal, if at all, and may lie on the host. So that charge isn't counted. Whether a charge more positive than 0 is stable isn't known, since that turns on an energy that this method can't give. But for a further hole, the hybrid started only from what was supplied, and from that study's structures and what those became in the other hybrid, so a level beside a charge of +1 isn't settled here either.", "A charge of +2 isn't counted, since in r²SCAN the last carrier at +2 lies on the host, and is repelled by the defect.", "At each structure's end our DFT code searched for a lower electronic state, with the net spin free. The atoms were held in that search, so it can miss a state that is lower only once they have moved. For the states that count it found none more than 0.03 eV lower.", "At a charge of +2 the defect was also relaxed from the structure and spin that it first had in HSE06, which gave no clearly lower state that it holds tightly. At a charge of +1 the defect was also relaxed from the structure and spin that it first had in HSE06, which gave no clearly lower state that it holds tightly. At a charge of 0 the defect was also relaxed from the structure and spin that it first had in HSE06, which gave no clearly lower state that it holds tightly. At a charge of +1 the defect was also relaxed from this hybrid's state at a charge of 0, with a further hole put on another F nearby, which gave a lower state than it had until then. Last, this hybrid relaxed the defect straight from each supplied structure. At +2 and +1 that gave the state that counts, whose gain on relaxing is from there.", "With r²SCAN, VASP also relaxed the states that are stable or nearly so in a larger supercell, of 117 atoms whose images lie 12.8 Å apart, and corrected them likewise. That changed their energies by +0.07 eV at +2, 0.00 eV at +1, +0.03 eV at 0 and +0.01 eV at −1. DD-RSH-CAM wasn't run in that cell, and its energies at those charges are given the same changes. Any other charge takes the change of the nearest one that was repeated.", "As the Fermi level rises through the gap, the defect's charge seems to go from +2 to +1, then 0, then −1. (+2/+1) isn't settled, and came out 2.90 eV above the valence-band top and 10.45 eV below the conduction-band bottom. (+1/0) isn't settled, and came out 3.65 eV above the valence-band top and 9.69 eV below the conduction-band bottom. (0/−1) lies 4.12 eV above the valence-band top and 9.22 eV below the conduction-band bottom.", "Counting from the valence-band top, the study from r²SCAN's energies, in HSE06's gap of 9.4 eV, has (+2/+1) at 0.29 eV; (+1/0) at 0.97 eV; (0/−1) at 1.48 eV. That puts (+2/+1) 9.15 eV, (+1/0) 8.47 eV and (0/−1) 7.97 eV below HSE06's conduction-band bottom. Not all of that study's levels are settled.", "At a charge of −1, it has 4 F at 2.05 Å, where Ca had 8 F at 2.35 Å (of which 4 F are now 2.96 Å away), and lies 0.6 Å off the site. At a charge of 0, with one unpaired electron and 80% of the atoms' spin on one F, it has 5 F at 1.87 to 2.27 Å, where Ca had 8 F at 2.35 Å (of which 3 F are now 2.92 to 3.12 Å away), and lies 0.8 Å off the site, and one F atom has moved 1.1 Å towards the defect's site. At a charge of +1, with two unpaired electrons and 79% of the atoms' spin on two F, it has 6 F at 1.94 to 2.31 Å, where Ca had 8 F at 2.35 Å (of which 2 F are now 3.06 to 3.10 Å away), and lies 0.9 Å off the site, and 2 F atoms have moved 0.9 to 1.0 Å towards the defect's site. At a charge of +2, with one unpaired electron and 74% of the atoms' spin on three F, it has 6 F at 1.89 to 2.21 Å, where Ca had 8 F at 2.35 Å (of which 2 F are now 3.02 Å away), and lies 0.9 Å off the site, and 2 F atoms have moved 0.9 to 1.0 Å towards the defect's site.", "The defect's own relaxation in DD-RSH-CAM gained 0.39 eV at +2, 0.36 eV at +1, 0.24 eV at 0 and 0.05 eV at −1.", "At a charge of 0 the defect can capture an electron from the conduction-band bottom, which frees 9.22 eV. The atoms then move, by 7.2 amu^½ Å in mass-weighted distance, and give 3.96 eV to phonons, so the emission peaks at 5.26 eV. Of that relaxation, 0.77 eV is the correction for the cell's size, mostly for the ions' polarisation beyond it. The motion and its forces are only those within the cell. Any error in DD-RSH-CAM's gap passes into these energies. So this capture's relaxation may include a step from one well to another, which one pair of parabolas doesn't describe, and no phonon energy, Huang–Rhys factor, barrier or width is given. This hybrid's light, as it's calculated here, wasn't checked against measurement.", "In our tests on seven alkali halides, DD-RSH-CAM's gap was within 0.45 eV of the measured one in five, and 0.8 and 1.3 eV too wide in the two fluorides. So this gap may be too wide, and levels may lie nearer one edge or both than is given.", "The search can miss holes that are trapped on separate anions, and the hybrid was given a further start for them only where its notes say so, on one choice of atoms. So a state with several holes may lie lower than any here, by some tenths of an eV or more, which would move or add levels on the valence band's side.", "A further hole began with its spin parallel to the others. "]}, "run_times": ["HSE06 single point, with a search for lower states, in our DFT code, 2 runs (60 atoms): 122 to 194 s each on 8 vCPUs (AMD EPYC).", "HSE06 relaxation, with a search for lower states, in our DFT code, 14 runs (60 atoms): 82 to 2,911 s each on 8 vCPUs (AMD EPYC, Intel Xeon).", "HSE06 band edges of the host in our DFT code (3 atoms): 7 s on 16 vCPUs (AMD EPYC).", "DD-RSH-CAM single point, with a search for lower states, in our DFT code, 2 runs (60 atoms): 203 to 270 s each on 8 vCPUs (AMD EPYC).", "DD-RSH-CAM relaxation, with a search for lower states, in our DFT code, 14 runs (60 atoms): 139 to 18,927 s each on 8 vCPUs (AMD EPYC, Intel Xeon).", "DD-RSH-CAM band edges of the host in our DFT code (3 atoms): 8 s on 16 vCPUs (AMD EPYC).", "HSE06 single point of a reference in our DFT code, 2 runs (1 atoms): 10 to 13 s each on 8 vCPUs (AMD EPYC).", "r²SCAN single point, with a search for lower states, in our DFT code, 5 runs (60 atoms): 30 to 140 s each on 8 vCPUs (AMD EPYC, Intel Xeon).", "r²SCAN single point of a reference in our DFT code, 2 runs (1 atoms): 3 to 5 s each on 8 vCPUs (AMD EPYC, Intel Xeon).", "G₀W₀ of the host in our DFT code (3 atoms): 6 s on 16 vCPUs (AMD EPYC).", "G₀W₀ of a doped supercell in our DFT code (60 atoms): 110 s on 16 vCPUs (Intel Xeon)."]}